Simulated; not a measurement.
{"formula": "Ba4Fe3Se10", "space_group": "P2_1/c", "property": "surface energy and band edges", "of": {"face": "(0 1 1)", "termination": "Ba, with Se at 0.16 Å beneath it as cut"}, "method": {"name": "r²SCAN+rVV10 on a slab", "program": "dft", "known_error": "Magnets with a gap are untested, and on ten faces of other crystals ionisation energies were on average 0.8 eV too low in r²SCAN and 0.4 eV off in HSE06, and up to 1.7 and 1.1 too low."}, "notes": ["The slab was started in the crystal's magnetic order, and no other was tried at the face.", "The moments are sizes, for each element's outermost atoms, however deep those lie. Each is within a sphere whose radius is about 0.4 of its atom's shortest bond, so a change in that bond at the face changes the value by that alone.", "The cut breaks 15.5 Ba–Se (3.25 to 3.52 Å), 1.5 Fe–Se (2.52 Å) and 1.5 Se–Se (2.47 Å) bonds per nm², for the two new faces together.", "The slab's atoms weren't shaken in DFT, so any distortion that orders the orbitals at the face may have been missed. In our tests with a U on six faces whose ions have a choice of orbitals, shaking lowered two surface energies, by 12 and 23%.", "The slab is bare and stoichiometric. A learned potential (PET-OMat) chose its cut and starting positions, from which r²SCAN+rVV10 relaxed it, with its middle held. A reconstruction may have been missed.", "The remaining notes are on the crystal's structure and ground state.", "r²SCAN's large moments can open a gap in a chalcogenide or pnictide of Fe, Co or Ni that is really a metal, as FeSe is, though a real gap may also be over twice as wide.", "r²SCAN+rVV10 can choose the wrong magnetic order, or give one to a crystal that really has none."], "caution": "Some of these results are doubtful; see the notes after them.", "structure": {"cell": {"a": 8.833, "b": 8.793, "c": 12.663, "beta": 112.69}, "sites": [["Ba", "4e", 0.0605, 0.1222, 0.3341], ["Ba", "4e", 0.4695, 0.1543, 0.1537], ["Fe", "2a", 0, 0, 0], ["Fe", "4e", 0.223, 0.7117, 0.5262], ["Se", "4e", 0.0641, 0.222, 0.5889], ["Se", "4e", 0.2174, 0.6065, 0.6993], ["Se", "4e", 0.2255, 0.0109, 0.9081], ["Se", "4e", 0.3243, 0.5219, 0.089], ["Se", "4e", 0.4758, 0.2204, 0.4078]], "relaxed_in": "r²SCAN+rVV10", "starting_structure": "a calculated one from the Materials Project", "slab": {"atoms": 204, "thickness_A": 21.1, "surface_cell": {"a": 15.41, "b": 17.67, "gamma": 71.5}}}, "values": {"surface_energy_J_per_m2": 0.53, "ionisation_energy_eV": 4.48, "electron_affinity_eV": 3.96, "gap_at_face_eV": 0.53, "tensile_surface_stress_averaged_over_directions_N_per_m": 0.4, "outer_atoms_move_out_from_slab_middle_A": {"Ba": -0.22}, "moment_within_spheres_of_topmost_atoms_μB": {"Fe": 3.5}, "their_moment_within_spheres_in_the_crystal_μB": {"Fe": 3.51}}, "ground_state": {"method": "r²SCAN+rVV10", "program": "dft", "energy_above_hull_meV_per_atom": 0, "magnetic_order": "antiferromagnetic"}, "notes_on_the_results": {"notes": ["Relaxing forms new Se–Se bonds of 2.39 Å in place of severed ones.", "It moves Se atoms by up to 1.8 Å, so the values are of a face that has rearranged, and may no longer end as it was cut.", "HSE06 wasn't run on this slab, and so gives no band edges, but it gives the crystal a gap of 1.39 eV.", "Another cut of this face gives 0.63 J/m²."]}, "run_times": {"this_property": ["The learned potential PET-OMat, first guess at the structure, which DFT may not use (68 atoms): 9 s on 4 vCPUs (Intel Xeon).", "The learned potential PET-OMat, screening and relaxations of candidate slabs, 7 runs: from 7 s (at most 96 atoms) to 6.5 min (at most 137 atoms, 8 faces) on 16 vCPUs (Intel Xeon), summing to 17 min.", "r²SCAN+rVV10 relaxation in a fixed cell, 8 runs (4 k-points, spin-polarised, cell with vacuum): from 6.7 min (136 atoms, 7 steps) to 21 min (204 atoms, 6 steps) on 32 vCPUs (Intel Xeon), summing to 1.9 h.", "r²SCAN+rVV10 relaxation in a fixed cell, 2 runs (4 k-points, spin-polarised, cell with vacuum): 3.2 min (68 atoms, 6 steps) and 16 min (136 atoms, 5 steps) on 16 vCPUs (Intel Xeon).", "r²SCAN+rVV10 single point, 10 runs (spin-polarised): from 1.7 min (68 atoms, 20 k-points) to 26 min (136 atoms, 9 k-points, cell with vacuum) on 16 vCPUs (Intel Xeon), summing to 81 min.", "r²SCAN+rVV10 single point, 4 runs (204 atoms, spin-polarised, cell with vacuum): from 6.4 min (4 k-points) to 27 min (6 k-points) on 32 vCPUs (Intel Xeon), summing to 73 min.", "r²SCAN+rVV10 single point with band energies, 4 runs (204 atoms, bands at 14 k-points, spin-polarised, cell with vacuum): from 40 min (4 k-points) to 80 min (6 k-points) on 32 vCPUs (Intel Xeon), summing to 4.2 h.", "r²SCAN+rVV10 single point with band energies, 3 runs (spin-polarised): from 39 s (68 atoms, 4 k-points, bands at 1 k-point) to 44 min (136 atoms, 9 k-points, bands at 14 k-points, cell with vacuum) on 16 vCPUs, summing to 45 min.", "HSE06 single point with band energies (68 atoms, 4 k-points, bands at 3 k-points, spin-polarised): 4.0 min on 32 vCPUs (AMD EPYC).", "HSE06 single point (68 atoms, 4 k-points, spin-polarised, cell with vacuum): 43 min on 16 vCPUs (Intel Xeon).", "Together these used 291 vCPU-hours.", "These runs were for 5 cuts of its faces together."]}}